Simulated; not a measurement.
{"formula": "BaAl4O7", "space_group": "Pnma", "property": "point defect", "of": {"defect": "Mn on Al's site", "site_is_one_of": [["Al", "8d", 0.0922, 0.6319, 0.2937], ["Al", "8d", 0.1569, 0.0016, 0.7997]]}, "method": {"name": "r²SCAN supercell at one k-point, searched from several starting structures in PBEsol, corrected for its size, and set against HSE06's band edges", "program": "VASP 6.6.1, with our DFT code for the band edges and the permittivity, and pydefect 0.10.1 for the correction", "known_error": "Twenty-nine levels of Ti to Cu, nearly all in tetrahedral semiconductors, were 0.2 eV from measured ones on average, but both in gaps of over 3.5 eV were 0.8 too high; formation energies were 0.5 eV off for Schottky and Frenkel pairs, nearly all in halides, and a like calculation of neutral oxygen vacancies was 0.8 eV off."}, "notes": ["Charges from +4 to −2 were calculated, in a supercell of 96 atoms whose images lie 9.8 Å apart. There, at one mean-value k-point, away from Γ, VASP relaxed 43 defect structures with PBEsol, and then, with r²SCAN, the best at each charge that the defect held. A relaxation stops, often at its first step in the second functional, once it is predicted to gain under 4 meV more in the first or 8 meV in the second, and that gain is counted. One that runs out of steps may have up to 50 meV left. The size correction (after Kumagai and Oba) uses a static permittivity of 8.6 to 16.8 by axis.", "Only the nearest neighbours are listed, so longer bonds may be left out.", "The remaining notes are on the crystal's structure and ground state.", "The gap in r²SCAN is typically 20 to 30% too narrow, by our tests."], "caution": "Some of these results are doubtful; see the notes after them.", "values": {"stable_charges": null, "transition_levels": null, "formation_energy_with_fermi_level_at_valence_band_top_eV": null, "formation_energy_with_fermi_level_in_mid_gap_eV": null}, "structure": {"cell": {"a": 10.264, "b": 12.891, "c": 4.898}, "sites": [["Ba", "4c", 0.1664, 0.25, 0.2266], ["Al", "8d", 0.0922, 0.6319, 0.2937], ["Al", "8d", 0.1569, 0.0016, 0.7997], ["O", "4c", 0.3384, 0.25, 0.7082], ["O", "8d", 0.0693, 0.1162, 0.8024], ["O", "8d", 0.1097, 0.6134, 0.6454], ["O", "8d", 0.1899, 0.5312, 0.1453]], "relaxed_in": "r²SCAN", "starting_structure": "a calculated one from the Materials Project"}, "ground_state": {"method": "r²SCAN", "program": "our DFT code", "energy_above_hull_meV_per_atom": 40, "magnetic_order": "none"}, "notes_on_the_results": {"notes": ["The band edges are HSE06's, by our DFT code, 6.0 eV apart. Aligned by the mean electrostatic potential, HSE06's valence-band top lies 0.82 eV below r²SCAN's, and its conduction-band bottom 0.17 eV above r²SCAN's, whose gap is 5.05 eV with the supercell's settings. Unless it is said below, a deep level stays put while those edges move, so its depth changes by that edge's shift.", "The defect's levels aren't settled, since at a charge of +4 a run didn't finish or didn't settle.", "The study goes on without counting those runs of the defect, so none of the numbers below is settled. That leaves no calculated state at a charge of +4, though one there may be stable. It may lie far lower, so any formation energy below may be far too high, and any charge beyond those that were calculated is a guess. As the Fermi level rises through the gap, the defect's charge goes from +2 to +1, then 0, then −1. (+2/+1) lies 1.70 eV above the valence-band top and 4.33 eV below the conduction-band bottom. (+1/0) lies 2.48 eV above the valence-band top and 3.55 eV below the conduction-band bottom. (0/−1) lies 3.65 eV above the valence-band top and 2.38 eV below the conduction-band bottom.", "At a charge of +2, with two unpaired electrons and 90% of the atoms' spin on one Mn, it has 4 O at 1.67 to 1.75 Å, where Al had 4 O at 1.73 to 1.79 Å. At a charge of +1, with three unpaired electrons and 93% of the atoms' spin on one Mn, it has 4 O at 1.72 to 1.89 Å, where Al had 4 O at 1.73 to 1.79 Å. At a charge of 0, with four unpaired electrons and 94% of the atoms' spin on one Mn, it has 4 O at 1.82 to 2.03 Å, where Al had 4 O at 1.73 to 1.79 Å. At a charge of −1, with five unpaired electrons and 94% of the atoms' spin on one Mn, it has 4 O at 1.97 to 2.08 Å, where Al had 4 O at 1.73 to 1.79 Å.", "Formation energy, not settled: 1.17 eV with the Fermi level in mid-gap (−3.01 eV at the valence-band top and −1.21 eV at the conduction-band bottom), under the conditions of growth that favour the defect most, with chemical potentials, counted from the elements at 0 K, of −1.78 eV for Mn and −4.84 eV for Al, in equilibrium with solid Ba₂Al₆O₁₁ (structure by analogy), solid Ba₇Al₆₄O₁₀₃ from the Materials Project, solid Mn₃O₄ and solid BaMnO₃ from the Materials Project. Where the energy is below zero, the defect would form until it had moved the Fermi level. These energies put the crystal 40 meV per atom above its competing phases of other formulas, so it is taken as level with them, which narrows the chemical potentials' range or fixes them.", "At a charge of +1 the defect can capture an electron from the conduction-band bottom, which frees 3.55 eV. Its luminescence isn't settled, since its levels aren't, so these numbers are only for information. The atoms then move, by 5.1 amu^½ Å in mass-weighted distance, and give 1.59 eV to phonons, so the emission peaks at 1.96 eV. Of that relaxation, 0.50 eV is the correction for the cell's size, mostly for the ions' polarisation beyond it. The motion and its forces are only those within the cell. By the forces that set off that motion, the phonons' mean energy is 84 meV, and so the Huang–Rhys factor is 19. That makes the band 0.86 eV wide at half its height in the cold, and 0.90 eV at 300 K. The two states' parabolas cross 0.61 eV up, which is the classical barrier to capture without light. Any error in HSE06's gap passes into these energies.", "At a charge of +4 and +2 at least one starting structure didn't settle, or rearranged the whole cell, and is left out. It didn't settle on every site, so a lower one may have been missed. Where Mn has a partly filled d or f shell, its levels are less sure, since r²SCAN misplaces such a shell.", "The remaining notes are on the crystal's structure and ground state.", "The crystal's relaxation began in space group Pmc2_1 with 48 atoms in the primitive cell, and ended within 0.03 Å of the higher symmetry of space group Pnma.", "Another structure of this formula, one built by analogy with a form of SrAl₄O₇, in space group C2/c, lies 24 meV per atom below the crystal."]}, "run_times": {"this_property": ["Our DFT code, r²SCAN single point (48 atoms, 16 k-points): 42 s on 4 vCPUs (Intel Xeon).", "Our DFT code, r²SCAN single point (48 atoms, 72 k-points): 41 s on 16 vCPUs (Intel Xeon).", "Our DFT code, HSE06 single point with band energies (48 atoms, 8 k-points, bands at 1 k-point): 91 s on 32 vCPUs (AMD EPYC).", "Our DFT code, r²SCAN single point with band energies (48 atoms, 32 k-points, bands at 4 k-points): 15 s on 16 vCPUs (AMD EPYC).", "Our DFT code, r²SCAN DFPT Γ-point phonons, permittivity and Born charges with their ground state (48 atoms, 16 k-points, further k-points of its own for the field's response): 4.8 min on 16 vCPUs (Intel Xeon).", "pydefect, finite-size charge corrections, 40 runs: 2 to 4 s each on 4 vCPUs, summing to 1.8 min.", "Its runs, timed or not, include those on the perfect crystal, and any on an element, but not those behind its hull of competing phases."]}}